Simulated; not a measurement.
{"formula": "Y2Pd2Pb", "space_group": "P4/mbm", "property": "orbital make-up of the electronic states", "method": {"name": "r²SCAN, with Löwdin's projections of the states", "program": "our DFT code", "known_error": "In our tests on 61 crystals, our DFT code and VASP agreed within 0.05 eV on a centre and 1 point on a share nine times in ten, but another choice of orbitals often changes a share by 10 to 60% of itself, and typically moves a centre by 0.1 eV, or by 0.3 for an early metal's d and 0.7 for a metal's p."}, "notes": ["Our DFT code projects the states on free atoms' orbitals, made orthogonal by Löwdin's method, and our own script averages over energy, so counts and shares are approximate.", "A shell's centre is the mean energy of the middle 80% of its filled states, over all its element's atoms, and its marks are the means around their 10% and 90% points. Its count includes its share of the bonds, so a formally empty shell has one too.", "Energies are from the Fermi level, and states are counted down to −12 eV, or −17 for Y 4d, Pb 6s and Pb 6p. A shell may have gaps between its marks, so its centre is a mean and needn't be a level. Weight in a distant band can pull a mark far out, and the centre too.", "Densities of states are of both spins, and are converged to about 5%, except beside narrow peaks and in dips. Those at the Fermi level are averaged over about 0.1 eV, so beside a steep edge they take in its tail.", "The rest of the states lies in shells that aren't named, such as most elements' outer s, or in no orbital, as between the atoms. Most metals' empty p shells aren't projected on, so their neighbours' counts and shares take in part of that weight.", "The d shell of Y is wide enough to take in part of the neighbours' states, so its weight in the filled states and at the Fermi level can be too high.", "These states are calculated without spin–orbit coupling, which would split Pb 6p."], "values": {"filled_shells": {"Y 4d": {"electrons_per_atom": 1.9, "centre_eV": -2.5, "lower_mark_eV": -5.3, "upper_mark_eV": -0.4}, "Pd 4d": {"electrons_per_atom": 9.3, "centre_eV": -3.42, "lower_mark_eV": -4.3, "upper_mark_eV": -2.3}, "Pb 6s": {"electrons_per_atom": 1.5, "centre_eV": -8.95, "lower_mark_eV": -9.8, "upper_mark_eV": -4.6}, "Pb 6p": {"electrons_per_atom": 2.9, "centre_eV": -2.54, "lower_mark_eV": -4.6, "upper_mark_eV": -0.6}}, "states_at_the_fermi_level_per_eV_per_atom": 0.51, "mean_states_per_eV_per_atom_in_ranges_from_the_fermi_level": {"−1.5 to 0 eV": 0.47, "−0.3 to 0 eV": 0.44, "0 to 0.3 eV": 0.62, "0 to 1.5 eV": 0.49}, "shares_at_the_fermi_level_percent": {"Y 4d": 55, "Pb 6p": 15, "Pd 4d": 10, "Pb 6s": 1, "the rest": 19}, "states_at_the_fermi_level_per_eV_per_atom_of_its_element": {"Y 4d": 0.7, "Pd 4d": 0.12, "Pb 6s": 0.028, "Pb 6p": 0.39}}, "structure": {"cell": {"a": 7.81, "c": 3.678}, "sites": [["Y", "4g", 0.1741, 0.6741, 0], ["Pd", "4h", 0.3752, 0.8752, 0.5], ["Pb", "2b", 0, 0, 0.5]], "relaxed_in": "r²SCAN", "starting_structure": "a measured one from the Crystallography Open Database"}, "ground_state": {"method": "r²SCAN", "program": "our DFT code", "energy_above_hull_meV_per_atom": 0, "magnetic_order": "none"}, "notes_on_the_results": {"notes": ["Within 1.5 eV of the Fermi level the density of states, per eV and atom and averaged over about 0.1 eV, is highest (0.74) at the upper end of that range. Within 1.5 eV of the Fermi level it is lowest (0.35) at −0.35 eV."]}, "run_times": {"this_property": ["Our DFT code, r²SCAN single point with density of states (10 atoms, 250 k-points, 1,458-point k-mesh for the density of states): 20 s on 16 vCPUs (AMD EPYC)."]}}